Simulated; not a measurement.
{"formula": "LiAgPuBr6", "space_group": "P-31c", "property": "relaxed structure and formation energy", "method": {"name": "r²SCAN+U (U = 1 eV on Pu)", "program": "dft", "known_error": "On 18 oxides and halides of Np and Pu in our tests, each left out of the fit of its elements' energies, it missed measured formation enthalpies by 0.04 eV per atom on average, but, partly against estimated enthalpies, it put some halides 0.05 to 0.27 too low."}, "notes": ["A learned potential took the relaxation's first steps, and DFT finished it. No distortion of lower symmetry was looked for, except any that an order of spins or orbitals brings, so the crystal may be unstable against one.", "The values with spin–orbit coupling rest on a further run, with no atom moved and the spins started along c. All the others leave it out.", "The hull is built from a list of measured and predicted phases of these elements, in the same method. Most of those were relaxed by a learned potential and then loosely by DFT, which in a few left the potential's cell as it was.", "The energies of the metals with a U, and of O₂, F₂ and Cl₂, each have a shift that is fitted to measured formation enthalpies.", "The density takes Pu's mass number as 244.", "The formation energy is relative to bcc Li, fcc Ag, Pu's fitted energy and solid Br₂.", "Our list of phases has no other structure of this formula, so none was compared.", "The moments on plutonium are the spins alone, without the orbital moment, which opposes the spin and is usually as large or larger. The real moments on plutonium, and their order, may be quite different, or they may vanish. With five 5f electrons plutonium's real moment is about 1 μB at most, and with six it is zero, so a larger spin here doesn't mean a larger real moment.", "Plutonium has no stable isotope, so this crystal is radioactive.", "The formation energy isn't corrected for spin–orbit coupling.", "In our tests on NpO₂ and PuO₂, the gap in r²SCAN+U was 0.9 to 1.4 eV too narrow (against the measured gaps in McCleskey et al., J. Appl. Phys. 113, 013515, 2013).", "r²SCAN+U can choose the wrong magnetic order, or give one to a crystal that really has none."], "caution": "Some of these results are doubtful; see the notes after them.", "values": {"formation_energy_eV_per_atom": -1.366, "energy_above_hull_meV_per_atom": 16, "band_gap_eV": 0.67, "gap_is_direct": false, "least_direct_gap_eV": 0.71, "density_g_per_cm3": 5.25, "volume_Å3_per_atom": 29.44, "magnetic_order": "ferromagnetic", "kind_of_order_is_decided_in_this_method": false, "net_moment_μB_per_formula_unit": 4.0, "band_gap_with_spin_orbit_eV": 0.86, "dimensions_of_bonding": 3, "is_polar": false, "nearest_neighbours_Å": {"Li–Br": 2.76, "Pu–Br": 2.77, "Ag–Br": 2.88}, "neighbours": {"Li": "6 Br at 2.76 Å [LiBr₆ octahedron]", "Ag": "6 Br at 2.88 Å [AgBr₆ octahedron]", "Pu": "6 Br at 2.77 Å [PuBr₆ octahedron]", "Br": "1 Li at 2.76 Å, 1 Pu at 2.77 Å and 1 Ag at 2.88 Å"}, "shortest_distances_of_other_pairs_Å": {"Li–Pu": 3.97}, "lowest_mixture_of_other_formulas": [{"formula": "Li2PuBr6", "space_group": "C2/m", "share_of_atoms": 0.5, "formation_energy_eV_per_atom": -1.666, "structure_is_by_analogy": true}, {"formula": "Ag3Br4", "space_group": "C2/m", "share_of_atoms": 0.259, "formation_energy_eV_per_atom": -0.418, "structure_is_by_analogy": true}, {"formula": "PuBr3", "space_group": "C2/m", "share_of_atoms": 0.222, "formation_energy_eV_per_atom": -1.983, "structure_is_from": "the Materials Project"}, {"formula": "Br2", "share_of_atoms": 0.018}], "energy_above_that_mixture_meV_per_atom": 16}, "structure": {"cell": {"a": 6.876, "c": 12.944}, "sites": [["Li", "2c", "1/3", "2/3", 0.25], ["Ag", "2b", 0, 0, 0], ["Pu", "2d", "2/3", "1/3", 0.25], ["Br", "12i", 0.0006, 0.3453, 0.1258]], "relaxed_in": "r²SCAN+U (U = 1 eV on Pu)", "before_relaxation": {"source": "a calculated one from the Alexandria database", "space_group": "P-31c", "cell": {"a": 6.957, "c": 12.905}, "sites": [["Li", "2c", "1/3", "2/3", 0.25], ["Ag", "2b", 0, 0, 0], ["Pu", "2d", "2/3", "1/3", 0.25], ["Br", "12i", 0, 0.344, 0.1277]]}}, "notes_on_the_results": {"notes": ["Through its 6 Br, Li shares edges with 3 Pu, and corners with 6 Ag. Through its 6 Br, Ag shares corners with 6 Li and 6 Pu. Through its 6 Br, Pu shares edges with 3 Li, and corners with 6 Ag.", "The magnetic order is undecided, since the lowest states are too close to rank with confidence.", "The gap depends on the order: in r²SCAN+U and on the same k-points, another state, with opposed spins and no net moment, has a gap that is 0.05 eV wider.", "Occupations of the f shells' natural orbitals, out of 1 for each spin, with U = 1 eV on Pu: Pu, majority 0.99 × 4, 0.23 × 2, 0.15 and minority 0.10 × 2, 0.09, 0.03 × 3, 0.00. These 5f orbitals are found without spin–orbit coupling, which would mix them, so the real states are combinations of them.", "The electrons with a U may settle in several states, and this is the lowest that a search found in this cell.", "The band gap is indirect, from M to Γ. Both edges of the gap belong to the majority spin. The least direct gap within one spin lies at M."]}, "run_times": {"relaxation_and_ground_state": ["The learned potential PET-OMat, first guess at the structure, which DFT may not use (18 atoms): 11 s on 4 vCPUs (AMD EPYC).", "r²SCAN+U single point, 6 runs (18 atoms, spin-polarised): from 23 s (12 k-points, light settings) to 2.0 min (48 k-points, light settings) on 4 vCPUs, summing to 4.9 min.", "r²SCAN+U single point, 10 runs (spin-polarised): from 19 s (18 atoms, 100 k-points, light settings) to 2.0 min (36 atoms, 48 k-points, light settings) on 16 vCPUs (Intel Xeon), summing to 8.8 min.", "r²SCAN+U search for the lowest filling of the orbitals, 2 runs (18 atoms, 12 k-points, spin-polarised, light settings): 22 to 28 s each on 4 vCPUs (AMD EPYC).", "r²SCAN+U relaxation (18 atoms, 48 k-points, spin-polarised, 6 steps): 97 s on 16 vCPUs (Intel Xeon).", "r²SCAN+U single point with band energies, 3 runs (18 atoms, spin-polarised): from 36 s (108 k-points, bands at 9 k-points) to 66 s (32 k-points, bands at 12 k-points) on 16 vCPUs (Intel Xeon), summing to 2.5 min.", "r²SCAN+U+SOC single point with band energies, 2 runs (18 atoms, 32 k-points): 2.3 min (bands at 12 k-points) and 10 min (with a search for the band edges over many further k-points) on 16 vCPUs (Intel Xeon).", "Together these used 7.3 vCPU-hours."]}}